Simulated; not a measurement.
{"formula": "ZnGeAs2", "space_group": "I-42d", "property": "electronic permittivity and Born charges", "method": {"name": "HSE06 perturbation theory, with the ions held, on the structure from r²SCAN", "program": "dft", "known_error": "In our tests of HSE06 on 19 crystals without moments, the electronic permittivity was typically 2% from the measured one, and at worst 35% too low."}, "notes": ["The structure's stability wasn't tested in HSE06."], "caution": "Some of these results are doubtful; see the notes after them.", "structure": {"cell": {"a": 5.672, "c": 11.203}, "sites": [["Zn", "4a", 0, 0, 0], ["Ge", "4b", 0, 0, 0.5], ["As", "8d", 0.2509, 0.25, 0.125]], "relaxed_in": "r²SCAN", "starting_structure": "a measured one from the Crystallography Open Database"}, "values": {"electronic_permittivity": null, "refractive_index": null, "principal_refractive_indices": null, "birefringence": null, "reflectance_below_the_gap": null, "electronic_polarisability_Å3_per_formula_unit": null, "electronic_permittivity_tensor": null, "born_charges_e": null}, "ground_state": {"method": "r²SCAN", "program": "dft", "energy_above_hull_meV_per_atom": 0, "magnetic_order": "none"}, "notes_on_the_results": {"notes": ["The numbers that follow are only as calculated, and are too unsure to count as results. The response to a field didn't converge with the k-points of our usual mesh, and no finer one was run.", "Electronic permittivity ε∞, with the ions held: 11.03 in the plane of a and b and 11.40 along c, with a mean of 11.15. Well below the gap and above the vibrations, the mean gives a refractive index of 3.339, and the birefringence is 0.055, with the higher index for a field along c.", "Born charges in e, as means over directions: Zn +1.77, Ge +1.83, As −1.80 (principal values −2.10, −1.74 and −1.57).", "Where the gap without exact exchange is narrow or closed, as it is here, HSE06's electronic permittivity can be far off.", "The remaining notes are on the crystal's structure and ground state.", "Only estimates put some other structures of this formula higher, so one may still be lower. They rest partly on a stored DFT result in the DFT code's r²SCAN+rVV10, shifted by a fit to the scale of the DFT code's r²SCAN, and partly on a structure that a learned potential relaxed, and DFT didn't.", "At its size, the gap in r²SCAN is typically 20 to 40% too narrow, by our tests, and can be under half the real one."]}, "run_times": {"this_property": ["HSE06 single point (8 atoms, 75 k-points): 31 s on 16 vCPUs (AMD EPYC).", "HSE06 DFPT permittivity and Born charges with their ground state (8 atoms, 75 k-points): 11 min on 16 vCPUs (AMD EPYC).", "Together these used 3.2 vCPU-hours."]}}